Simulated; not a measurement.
{"material": "amorphous SiO₂/largely crystalline HfO₂ with an oxide layer of 75% Tl and 25% Ti", "family": "dipole layers between amorphous silica and largely crystalline hafnia", "design": {"dopant": "Tl", "codopant": "Ti", "share": 25}, "added_cations_1e14_per_cm2": {"Ti": 1.81, "Tl": 5.44}, "method": "Learned potentials made this structure. NEP89 quenched the two films, and PET-MAD relaxed them, and then, with every mass set to 25 u, melted the middle of the stack at 5000 K, held it at 3200 K for 4.5 ps, cooled it to 1400 K in 9 ps and then to 100 K, and relaxed it. r²SCAN at 500 eV (PAW, Γ point, dipole correction) then relaxed it for up to 12 steps, towards 0.12 eV/Å. Atoms tagged 0 stayed where the potentials put them, and those tagged 2 moved as one body. The undoped stacks' and crystalline oxides' values were calculated beforehand in the DFT code, with the same PAW files. A threshold shift is the vacuum step of a blank, which is the same stack with a layer of HfO₂, less this stack's.", "check_against_measurements": "This method missed its check: for six elements, differences between mean shifts were 0.32 V off, where 0.25 was allowed and predicting no change gives 0.44. That supports a large change's direction, and not its size. The other quantities are unchecked. Measured with Ti alone, in other stacks: about +0.25 V for 1 nm of its oxide (Maeng et al., Applied Physics Letters 96, 082905, 2010). No measured shift was compared for Tl.", "limits": "There is no silicon channel, gate metal or fixed charge, and the layer was put at the interface by hand. The potentials have no explicit long-range electrostatics. PET-MAD's energies favour large dipoles more than r²SCAN's do, so it probably exaggerates differences between layers. The slab's free faces can set its gap. The melt's height is fixed by an assumed volume for each oxide, which the added thickness mostly repeats.", "note": "This is one small glass. Its step scatters from glass to glass by 0.6 to 1.2 V, depending on the layer, so only the mean of many is a prediction. A state's shares are as the DFT code divides it among the atoms, and another division would give other shares.", "zero_of_the_shifts": "The blank only adds HfO₂ to HfO₂, which should shift nothing, yet its vacuum step lies 0.26 ± 0.05 V from that of the stack with no layer, for an unknown cause. So the zero of these shifts is unsure by about that much, and those from the blank were mostly more negative than the measured ones.", "threshold_shift_of_all_cells_V": {"mean": -0.962, "standard_error": 0.072, "cells": 125, "mean_from_the_stack_with_no_layer": -0.69}, "r2SCAN": {"vacuum_step_hafnia_less_silica_eV": -1.534, "slab_gap_eV": 2.917, "highest_filled_state_shares": {"O": 0.84, "Si": 0.01, "Hf": 0.03, "Tl": 0.12, "Ti": 0.01}, "lowest_empty_state_shares": {"O": 0.2, "Si": 0.0, "Hf": 0.04, "Tl": 0.06, "Ti": 0.69}, "threshold_shift_V": -0.01, "largest_force_left_eV_per_angstrom": 0.061, "dopants": {"Ti": {"effective_coordination_number": 4.9, "oxygen_bond_angstrom": 1.894, "share_of_its_oxygens_on_Si": 0.22, "share_of_its_oxygens_on_Hf": 0.67}, "Tl": {"effective_coordination_number": 5.05, "oxygen_bond_angstrom": 2.805, "share_of_its_oxygens_on_Si": 0.57, "share_of_its_oxygens_on_Hf": 0.46}}, "Si_O_Si_bridges": 47, "oxygens_on_one_Si": 4, "O_O_bonds": 0}, "structure_from_the_learned_potentials": {"cell_angstrom": [10.5, 10.5, 29.0], "elements": "O Si Si Si O O O Si O O O O O O O Si O O Si Si O O Si O O Si O O Si O Si O Si O Si O O O Si O O O O O Si Si O O O Si O O O O Si O O Si O O O O O Si O Si O Si Si Si O O O O O Hf O Hf O O Hf Hf Hf Hf Hf O O O Hf O O O O Hf O Hf O O O O O O O O O O O O O Hf O Hf Hf O Hf Hf O O O O Hf Hf O O O Hf O O Hf O Hf Hf Hf O O O Hf O O O O Hf O O Tl Tl O O O O O Tl Ti Tl O Tl Ti O Tl", "tags": "111010100110101011000100100011101000011111101111011010101000010100111010111121111111212121222221221212221222122122211111211122211122221122122121111111111111111", "positions_angstrom": [[0.371, 9.25, 12.617], [7.83, 9.484, 11.148], [1.075, 7.896, 12.105], [6.634, 8.382, 7.482], [6.033, 1.194, 13.553], [3.826, 2.789, 8.797], [8.683, 0.077, 12.013], [9.465, 2.589, 8.25], [0.504, 2.255, 7.786], [6.838, 7.937, 18.07], [9.319, 6.209, 10.703], [0.215, 10.23, 7.744], [7.531, 8.202, 12.129], [9.564, 5.928, 6.063], [6.373, 10.324, 11.201], [0.152, 10.073, 6.108], [0.271, 4.021, 11.433], [6.642, 6.004, 13.331], [8.408, 1.641, 5.813], [4.251, 2.934, 7.258], [5.741, 6.997, 7.484], [4.066, 10.291, 12.525], [5.97, 5.375, 7.405], [7.142, 5.053, 6.341], [5.94, 6.529, 10.832], [5.689, 0.572, 6.075], [8.088, 7.968, 6.939], [10.138, 7.206, 8.373], [0.63, 2.42, 10.814], [0.428, 6.486, 12.713], [5.953, 4.954, 10.393], [8.391, 1.663, 7.448], [3.767, 2.956, 10.404], [6.766, 9.087, 8.924], [2.854, 0.858, 6.121], [1.548, 0.157, 5.449], [4.211, 0.313, 5.405], [1.216, 1.001, 9.945], [9.891, 7.536, 9.908], [5.15, 2.057, 15.947], [4.452, 4.416, 10.65], [10.054, 0.453, 14.313], [2.28, 2.909, 10.96], [4.683, 4.481, 6.958], [10.117, 0.198, 12.731], [3.799, 8.837, 13.229], [5.107, 7.969, 12.947], [9.668, 2.457, 9.867], [3.076, 2.492, 6.196], [7.294, 4.561, 12.985], [8.99, 8.849, 10.177], [6.43, 4.784, 8.841], [0.889, 7.796, 10.51], [9.149, 4.119, 7.854], [6.308, 7.18, 12.276], [2.651, 0.53, 7.731], [2.622, 7.996, 12.507], [9.586, 7.378, 6.84], [9.504, 0.503, 5.415], [8.792, 3.213, 5.414], [6.974, 1.133, 5.225], [4.742, 1.891, 11.21], [6.045, 9.573, 6.57], [5.378, 0.721, 12.13], [5.433, 1.809, 7.112], [8.686, 4.574, 6.36], [0.361, 1.545, 12.212], [6.399, 2.136, 14.891], [10.013, 5.322, 11.893], [1.196, 0.878, 8.365], [6.916, 4.159, 11.453], [10.424, 8.464, 5.942], [8.428, 2.656, 20.163], [3.128, 2.806, 18.003], [1.376, 2.633, 20.011], [8.395, 6.585, 18.655], [10.168, 1.308, 21.96], [3.014, 3.927, 19.669], [4.987, 0.101, 19.83], [8.445, 5.15, 20.02], [4.931, 1.497, 18.112], [10.074, 3.849, 19.56], [10.265, 9.292, 19.619], [6.684, 9.404, 19.542], [6.668, 5.087, 23.349], [1.282, 5.087, 19.808], [4.919, 9.039, 23.713], [4.902, 2.946, 19.98], [4.92, 7.671, 22.243], [3.516, 5.578, 18.686], [3.164, 3.836, 21.763], [6.668, 6.554, 21.954], [10.171, 3.836, 21.766], [10.168, 5.085, 23.352], [3.166, 1.307, 21.958], [8.265, 1.142, 17.68], [4.915, 3.789, 23.713], [1.421, 9.035, 23.715], [7.753, 1.815, 15.709], [10.167, 6.555, 21.958], [4.913, 7.98, 19.961], [1.42, 3.788, 23.725], [1.417, 0.978, 23.775], [8.418, 0.982, 23.774], [6.408, 0.071, 17.767], [8.414, 6.233, 23.772], [6.675, 3.834, 21.766], [4.919, 0.98, 23.767], [1.245, 1.265, 16.194], [4.918, 2.42, 22.242], [6.675, 9.084, 21.76], [1.488, 1.345, 18.266], [1.417, 7.67, 22.24], [1.417, 6.232, 23.773], [8.419, 7.672, 22.241], [1.293, 6.558, 18.469], [8.483, 10.413, 19.393], [9.985, 5.287, 18.022], [10.004, 2.351, 18.084], [1.082, 8.731, 15.655], [10.168, 10.332, 23.346], [3.211, 9.468, 19.648], [1.45, 7.906, 20.079], [8.864, 10.106, 16.505], [3.17, 6.556, 21.958], [6.67, 10.335, 23.345], [10.17, 9.084, 21.759], [10.1, 7.737, 18.27], [6.829, 3.832, 19.686], [8.391, 7.946, 20.148], [1.417, 2.423, 22.249], [8.42, 2.424, 22.247], [3.167, 10.332, 23.344], [8.423, 3.79, 23.724], [1.502, 0.008, 19.979], [1.811, 6.376, 16.447], [3.167, 5.084, 23.35], [6.672, 1.306, 21.955], [6.455, 5.438, 18.441], [4.92, 6.232, 23.775], [8.421, 9.038, 23.716], [5.005, 6.852, 18.199], [3.167, 9.084, 21.758], [4.496, 6.985, 16.289], [9.983, 6.797, 15.31], [6.786, 9.13, 15.521], [2.968, 8.136, 18.022], [3.547, 9.031, 14.792], [0.353, 10.208, 17.914], [3.26, 0.269, 18.016], [6.728, 3.581, 14.133], [2.588, 1.667, 14.077], [0.146, 10.244, 15.976], [4.421, 9.185, 9.52], [6.763, 2.563, 18.155], [3.696, 4.432, 15.832], [2.815, 7.92, 16.17], [8.905, 4.814, 13.022], [9.99, 3.035, 15.137]]}, "structure_after_r2SCAN": {"cell_angstrom": [10.5, 10.5, 29.0], "elements": "O Si Si Si O O O Si O O O O O O O Si O O Si Si O O Si O O Si O O Si O Si O Si O Si O O O Si O O O O O Si Si O O O Si O O O O Si O O Si O O O O O Si O Si O Si Si Si O O O O O Hf O Hf O O Hf Hf Hf Hf Hf O O O Hf O O O O Hf O Hf O O O O O O O O O O O O O Hf O Hf Hf O Hf Hf O O O O Hf Hf O O O Hf O O Hf O Hf Hf Hf O O O Hf O O O O Hf O O Tl Tl O O O O O Tl Ti Tl O Tl Ti O Tl", "tags": "111010100110101011000100100011101000011111101111011010101000010100111010111121111111212121222221221212221222122122211111211122211122221122122121111111111111111", "positions_angstrom": [[-0.082, 9.17, 12.442], [7.493, 9.465, 10.569], [0.797, 7.878, 12.13], [6.634, 8.382, 7.482], [5.858, 1.207, 13.354], [3.826, 2.789, 8.797], [8.418, 0.132, 11.396], [9.465, 2.589, 8.25], [0.504, 2.255, 7.786], [6.431, 8.033, 17.714], [9.216, 6.09, 10.654], [0.215, 10.23, 7.744], [7.182, 8.37, 11.806], [9.564, 5.928, 6.063], [6.028, 10.419, 10.872], [0.152, 10.073, 6.108], [0.061, 3.911, 11.65], [6.436, 6.172, 13.187], [8.408, 1.641, 5.813], [4.251, 2.934, 7.258], [5.741, 6.997, 7.484], [3.835, 10.33, 12.303], [5.97, 5.375, 7.405], [7.142, 5.053, 6.341], [5.696, 6.604, 10.675], [5.689, 0.572, 6.075], [8.088, 7.968, 6.939], [10.138, 7.206, 8.373], [0.5, 2.388, 10.837], [0.196, 6.453, 12.757], [5.77, 5.019, 10.316], [8.391, 1.663, 7.448], [3.588, 3.067, 10.357], [6.766, 9.087, 8.924], [2.854, 0.858, 6.121], [1.548, 0.157, 5.449], [4.211, 0.313, 5.405], [1.188, 0.973, 9.945], [9.807, 7.431, 9.897], [4.785, 2.071, 15.663], [4.24, 4.547, 10.535], [9.347, 0.314, 13.996], [2.07, 3.039, 10.82], [4.683, 4.481, 6.958], [9.668, 0.133, 12.419], [3.562, 8.955, 13.134], [4.787, 7.996, 12.79], [9.621, 2.479, 9.854], [3.076, 2.492, 6.196], [7.01, 4.684, 12.917], [8.869, 8.689, 10.015], [6.43, 4.784, 8.841], [0.797, 7.663, 10.537], [9.149, 4.119, 7.854], [6.047, 7.307, 12.101], [2.651, 0.53, 7.731], [2.298, 8.084, 12.634], [9.586, 7.378, 6.84], [9.504, 0.503, 5.415], [8.792, 3.213, 5.414], [6.974, 1.133, 5.225], [4.503, 2.058, 11.241], [6.045, 9.573, 6.57], [5.166, 0.768, 11.936], [5.433, 1.809, 7.112], [8.686, 4.574, 6.36], [0.152, 1.417, 12.144], [6.078, 2.21, 14.672], [9.816, 5.267, 11.928], [1.196, 0.878, 8.365], [6.691, 4.239, 11.396], [10.424, 8.464, 5.942], [8.021, 2.724, 19.772], [2.707, 2.885, 17.643], [0.991, 2.716, 19.673], [7.982, 6.666, 18.309], [9.771, 1.393, 21.603], [2.621, 4.005, 19.306], [4.582, 0.184, 19.513], [8.051, 5.225, 19.665], [4.53, 1.59, 17.776], [9.692, 3.937, 19.205], [9.881, 9.376, 19.258], [6.289, 9.486, 19.199], [6.271, 5.172, 22.991], [0.892, 5.165, 19.464], [4.523, 9.124, 23.356], [4.497, 3.03, 19.637], [4.523, 7.756, 21.885], [3.129, 5.676, 18.364], [2.767, 3.922, 21.406], [6.271, 6.64, 21.597], [9.775, 3.922, 21.408], [9.771, 5.171, 22.994], [2.769, 1.393, 21.6], [7.871, 1.302, 17.466], [4.518, 3.875, 23.356], [1.024, 9.121, 23.357], [7.426, 1.922, 15.497], [9.77, 6.641, 21.601], [4.513, 8.066, 19.61], [1.023, 3.874, 23.368], [1.02, 1.064, 23.418], [8.021, 1.067, 23.417], [6.041, 0.189, 17.494], [8.018, 6.319, 23.415], [6.278, 3.92, 21.408], [4.522, 1.065, 23.41], [0.805, 1.292, 15.817], [4.522, 2.506, 21.884], [6.279, 9.169, 21.402], [1.101, 1.411, 17.921], [1.021, 7.756, 21.883], [1.02, 6.318, 23.415], [8.022, 7.758, 21.883], [0.898, 6.636, 18.135], [8.114, 10.491, 19.118], [9.596, 5.362, 17.684], [9.664, 2.422, 17.756], [0.734, 8.824, 15.257], [9.771, 10.418, 22.988], [2.816, 9.568, 19.31], [1.063, 7.996, 19.726], [8.507, 10.231, 16.369], [2.773, 6.642, 21.601], [6.274, 10.421, 22.987], [9.773, 9.17, 21.401], [9.698, 7.807, 17.934], [6.418, 3.941, 19.337], [7.976, 8.012, 19.797], [1.02, 2.509, 21.892], [8.023, 2.51, 21.89], [2.77, 10.417, 22.987], [8.026, 3.876, 23.367], [1.109, 0.115, 19.663], [1.386, 6.478, 16.128], [2.77, 5.17, 22.992], [6.275, 1.392, 21.598], [6.038, 5.544, 18.124], [4.523, 6.318, 23.418], [8.025, 9.124, 23.358], [4.602, 6.949, 17.834], [2.77, 9.169, 21.4], [4.049, 7.024, 15.929], [9.51, 6.905, 15.124], [6.598, 9.324, 15.17], [2.59, 8.233, 17.679], [3.336, 9.29, 14.68], [0.104, 10.19, 17.562], [2.88, 0.352, 17.673], [6.321, 3.707, 13.998], [2.49, 1.645, 13.981], [-0.287, 10.296, 15.629], [4.008, 9.118, 9.473], [6.336, 2.701, 17.81], [3.185, 4.692, 15.344], [2.417, 8.05, 15.855], [8.62, 4.877, 13.011], [9.713, 3.02, 14.771]]}, "run_times": ["melt and quench of 2 cells with the learned potential PET-MAD, 64 runs (159 atoms): 1,997 to 5,311 s each on 4 vCPUs (AMD EPYC, Intel Xeon).", "r²SCAN relaxation, 125 runs (159 atoms): 112 to 1,273 s each on 16 vCPUs (AMD EPYC, Intel Xeon).", "HSE06 single point, 4 runs (159 atoms): 459 to 720 s each on 16 vCPUs (AMD EPYC)."]}